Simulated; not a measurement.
{"formula": "Cu2GaAlSe4", "space_group": "I-4", "property": "surface energy and band edges", "of": {"face": "(0 0 1)", "terminations": ["half a plane of CuGa, with 2 Se at 1.39 Å beneath it as cut", "half a plane of CuGa, with 2 Se at 1.39 Å beneath it as cut"]}, "method": {"name": "r²SCAN on a slab, with HSE06 for the band edges that are marked so", "program": "dft", "known_error": "In our tests on ten faces, ionisation energies were on average 0.4 eV off in HSE06 and 0.8 in r²SCAN, and up to 1.1 and 1.7 too low (MgO), and seven faces' affinities 0.3 and 0.4 eV off on average, and up to 0.9 and 1.2; the surface energy is untested."}, "notes": ["The band edges are the crystal's own, and leave out the face's states in the gap, which either side may hold.", "The cut leaves half of one plane on each side, and a face that ends in a whole plane can have very different values.", "The cut breaks 6.4 Cu–Se (2.41 Å) and 6.4 Ga–Se (2.43 Å) bonds per nm², for the two new faces together.", "The slab's two sides end in the same planes, but their atoms may lie differently, so its energy and stress are their means, and any pair of numbers has one for each.", "The slab is bare and stoichiometric. A learned potential (PET-OMat) chose its cut and starting positions, from which r²SCAN relaxed it, with its middle held. A reconstruction may have been missed.", "The remaining notes are on the crystal's structure and ground state.", "r²SCAN puts Cu's and Ag's filled d levels too high, so such a compound's gap is typically 0.6 to 1.1 eV too narrow, and can close."], "caution": "Some of these results are doubtful; see the notes after them.", "structure": {"cell": {"a": 5.603, "c": 11.068}, "sites": [["Cu", "2a", 0, 0, 0], ["Cu", "2c", 0, 0.5, 0.25], ["Ga", "2b", 0, 0, 0.5], ["Al", "2d", 0, 0.5, 0.75], ["Se", "8g", 0.2483, 0.2494, 0.8741]], "relaxed_in": "r²SCAN", "starting_structure": "a calculated one from the Materials Project", "slab": {"atoms": 64, "thickness_A": 22.1, "surface_cell": {"a": 7.92, "b": 7.92, "gamma": 90.0}}}, "values": {"mean_surface_energy_J_per_m2": 0.72, "ionisation_energy_eV": [5.19, 4.91], "electron_affinity_eV": [4.2, 3.92], "ionisation_energy_hse06_eV": [5.67, 5.38], "electron_affinity_hse06_eV": [3.89, 3.6], "empty_surface_states_below_conduction_bottom_eV": 0.76, "mean_tensile_surface_stress_averaged_over_directions_N_per_m": 0.5, "outer_atoms_move_out_from_slab_middle_A": [{"Cu": -1.3, "Ga": -1.29}, {"Cu": -1.24, "Ga": -0.67}]}, "ground_state": {"method": "r²SCAN", "program": "dft", "energy_above_hull_meV_per_atom": 1, "magnetic_order": "none"}, "notes_on_the_results": {"notes": ["Relaxing forms new Cu–Ga bonds of 2.45 Å.", "It moves Ga atoms by up to 2.1 Å, so the values are of a face that has rearranged, and may no longer end as it was cut."]}, "run_times": {"this_property": ["The learned potential PET-OMat, first guess at the structure, which DFT may not use (8 atoms): 8 s on 4 vCPUs (Intel Xeon).", "The learned potential PET-OMat, screening and relaxations of candidate slabs, 3 runs (at most 128 atoms): from 31 s (1 face) to 3.5 min (14 faces) on 16 vCPUs (Intel Xeon), summing to 5.6 min.", "r²SCAN single point, 16 runs: from 31 s (24 atoms, 25 k-points, cell with vacuum) to 1.9 min (64 atoms, 16 k-points, cell with vacuum) on 16 vCPUs (AMD EPYC), summing to 16 min.", "r²SCAN single point, 5 runs: from 23 s (8 atoms, 225 k-points) to 40 s (24 atoms, 9 k-points, cell with vacuum) on 4 vCPUs (AMD EPYC), summing to 2.6 min.", "r²SCAN relaxation in a fixed cell, 8 runs (cell with vacuum): from 28 s (24 atoms, 16 k-points, 4 steps) to 2.0 min (64 atoms, 9 k-points, 6 steps) on 16 vCPUs (AMD EPYC), summing to 7.9 min.", "r²SCAN single point with band energies, 4 runs (cell with vacuum): from 83 s (40 atoms, 25 k-points, bands at 20 k-points) to 3.4 min (64 atoms, 16 k-points, bands at 20 k-points) on 16 vCPUs (AMD EPYC), summing to 8.4 min.", "r²SCAN single point with band energies (8 atoms, 5×5×5 k-mesh, bands at 1 k-point): 9 s on 4 vCPUs (AMD EPYC).", "HSE06 single point with band energies (8 atoms, 5×5×5 k-mesh, bands at 1 k-point): 43 s on 16 vCPUs (AMD EPYC).", "HSE06 single point, 3 runs (24 atoms, 9 k-points, cell with vacuum): 9.6 to 11 min each on 16 vCPUs (AMD EPYC), summing to 30 min.", "HSE06 single point (48 atoms, 9 k-points, cell with vacuum): 38 min on 32 vCPUs (AMD EPYC).", "Together these used 39 vCPU-hours.", "These runs were for 4 cuts of its faces together."]}}